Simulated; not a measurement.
{"formula": "YCr3(BO3)4", "space_group": "R32", "property": "effective masses", "method": {"name": "r²SCAN+U without spin–orbit coupling or phonons, as the bare bands' conductivity masses, averaged over each edge's carriers at 300 K", "program": "The DFT code and BoltzTraP2 26.3.1"}, "notes": ["A carrier's mass is the harmonic mean over directions.", "The distance to the next band is the least at one k-point, among the states within 0.1 eV of the edge.", "A density-of-states mass is that of one band with both spins which would hold as many carriers.", "The moments are held in their order, which a real crystal may have lost at 300 K. Another order, even of nearly the same energy, can halve or double a heavy mass.", "These masses can depend strongly on the U, and with the same U two codes differed by a quarter in one of our tests. Real carriers in such a crystal may hop as small polarons, which are left out.", "Coordinates of k are in the reciprocal axes of the conventional cell.", "The remaining notes are on the crystal's structure and ground state.", "In our tests on oxides, the gap in r²SCAN with a U missed measured ones by 0.5 eV on average, and was about as often too wide as too narrow.", "r²SCAN+U can choose the wrong magnetic order, or give one to a crystal that really has none."], "caution": "Some of these results are doubtful; see the notes after them.", "structure": {"cell": {"a": 9.474, "c": 7.484}, "sites": [["Y", "3a", 0, 0, 0], ["Cr", "9d", 0.5547, 0, 0], ["B", "3b", 0, 0, 0.5], ["B", "9e", 0.4441, 0, 0.5], ["O", "9e", 0.5897, 0, 0.5], ["O", "9e", 0.8549, 0, 0.5], ["O", "18f", 0.0283, 0.2134, 0.1814]], "relaxed_in": "r²SCAN+U (U = 1 eV on Cr)", "starting_structure": "a guess, made by putting other elements into a known structure and scaling its cell"}, "values": {"electron_mass_mₑ": 4.2, "electron_masses_by_direction_mₑ": {"in the ab plane": 3.9, "along c": 5.2}, "electron_density_of_states_mass_mₑ": 2.5, "effective_density_of_conduction_states_at_300_K_per_cm3": 1e+20, "conduction_bottom_at": "Γ", "distance_to_the_next_conduction_band_of_its_spin_eV": 0.03, "distance_to_the_conduction_bottom_of_the_other_spin_eV": 0.76, "hole_mass_mₑ": 3.7, "hole_masses_by_direction_mₑ": {"in the ab plane": 3.7, "along c": 3.7}, "hole_density_of_states_mass_mₑ": 3.2, "effective_density_of_valence_states_at_300_K_per_cm3": 1.4e+20, "valence_top_at": "near k = (0, 0, 0.86)", "distance_to_the_next_valence_band_of_its_spin_eV": 0.04, "distance_to_the_valence_top_of_the_other_spin_eV": 1.0}, "ground_state": {"method": "r²SCAN+U", "program": "dft", "energy_above_hull_meV_per_atom": 14, "magnetic_order": "ferromagnetic"}, "notes_on_the_results": {"on_the_method": {"known_error": "We have no test on magnets or on bands as narrow as its electrons' and holes', whose masses depend strongly on the functional and the U, and whose real carriers often hop as small polarons."}}, "run_times": {"this_property": ["r²SCAN+U single point with band energies, 6 runs (20 atoms, 256 k-points, spin-polarised): from 16 s (bands at 1 k-point) to 77 s (bands at 320 k-points) on 16 vCPUs (AMD EPYC), summing to 4.2 min.", "BoltzTraP2, band interpolation and Boltzmann transport (20 atoms, 9 bands, 261 irreducible k-points): 8 s on 4 vCPUs (AMD EPYC).", "Together these used 67 vCPU-minutes."]}}